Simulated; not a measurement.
{"formula": "Al7BN8", "space_group": "Cm", "property": "point defect", "of": {"defect": "La on Al's site", "site": ["Al", "4b", 0.3422, 0.2446, 0.1726]}, "method": {"name": "DD-RSH-CAM supercell at one k-point, with the atoms relaxed from where r²SCAN left them after a search in PBEsol, and corrected for its size, with r²SCAN's changes of energy in a larger supercell of 240 atoms", "program": "VASP 6.6.1, with our DFT code for the band gap and the permittivities, and pydefect 0.10.1 for the correction", "known_error": "This sort of defect wasn't checked systematically, but donors' levels deeper than 0.1 eV were 0.4 eV from measured ones on average, and anion vacancies' 0.2 eV; those tests had no larger supercell and no relaxation in the hybrid. This method failed a later check on impurities of many sorts, though it would have passed without the cases in Ge. It missed 6 of 24 measured levels, and we allowed at most a fifth. With each missed one put at a band edge, it was off by 19% of the gap on average, and a guess of mid-gap by 28%. That leaves out 82 more, which it hadn't settled or hadn't been run for. Of the 17 in hosts other than Ge it missed 3, and was off by 14%, against that guess's 25%."}, "notes": ["An electron that might trap itself beside it wasn't sought. An element's sites are numbered in the order in which the structure lists them.", "The remaining notes are on the crystal's structure and ground state.", "The gap in r²SCAN is typically 20 to 30% too narrow, by our tests."], "caution": "Some of these results are doubtful; see the notes after them.", "structure": {"cell": {"a": 9.765, "b": 6.091, "c": 7.182, "beta": 132.7}, "sites": [["Al", "2a", 0, 0, 0], ["Al", "2a", 0.0951, 0, 0.6771], ["Al", "2a", 0.5158, 0, 0.004], ["Al", "4b", 0.2637, 0.2519, 0.5113], ["Al", "4b", 0.3422, 0.2446, 0.1726], ["B", "2a", 0.5887, 0, 0.6741], ["N", "2a", 0.3235, 0, 0.0039], ["N", "2a", 0.4203, 0, 0.6709], ["N", "2a", 0.7938, 0, 0.9766], ["N", "2a", 0.9055, 0, 0.6749], ["N", "4b", 0.0727, 0.2707, 0.5221], ["N", "4b", 0.1504, 0.2458, 0.1743]], "relaxed_in": "r²SCAN", "starting_structure": "an ordered model of a disordered alloy, made by putting other elements into a structure from the Materials Project or the Crystallography Open Database and relaxing it with the learned potential PET-OMat"}, "values": {"stable_charges": null, "transition_levels": null}, "ground_state": {"method": "r²SCAN", "program": "our DFT code", "energy_above_hull_meV_per_atom": 136, "magnetic_order": "none"}, "notes_on_the_results": {"notes": ["Charges from +4 to −4 were calculated, in a supercell of 96 atoms whose images lie 9.8 Å apart. There, at one mean-value k-point, away from Γ, VASP relaxed 156 defect structures with PBEsol, and then, with r²SCAN, the best at each charge that the defect held. A relaxation stops, often at its first step in the second functional, once it is predicted to gain under 4 meV more in the first or 8 meV in the second, and that gain is counted. One that runs out of steps may have up to 50 meV left. The size correction (after Kumagai and Oba) uses a static permittivity of 8.9 to 9.6 by axis. Each of three sites of Al had its own search through the charges. The numbers here are for the site Al5, on which the defect costs least in r²SCAN, to within 0.1 eV, in mid-gap. Of the five sites that Al has, only three were calculated.", "VASP then relaxed the perfect cell and ten of the defect's structures in DD-RSH-CAM, on the same lattice. The perfect cell's atoms moved by up to 0.01 Å, which gained 0.01 eV, and the defect's structures were given the same moves beforehand. The valence-band top is the perfect cell's highest level, moved by r²SCAN's step from its k-point to the true top. The gap of 5.96 eV is DD-RSH-CAM's by our DFT code on r²SCAN's structure, plus the 0.01 eV by which relaxing widened it at the cell's k-point. DD-RSH-CAM's share of exact exchange falls from 100% at short range to 23% at long range, which is the inverse of the crystal's electronic permittivity, and is half way between at 0.3 Å.", "With r²SCAN, VASP also relaxed the states that are stable or nearly so in a larger supercell, of 240 atoms whose images lie 14.4 Å apart, and corrected them likewise. That changed their energies by −0.22 eV at +2, −0.12 eV at +1, −0.10 eV at 0, −0.11 eV at −1 and −0.02 eV at −2. DD-RSH-CAM wasn't run in that cell, and its energies at those charges are given the same changes.", "Its levels in DD-RSH-CAM aren't settled, since not every run finished soundly.", "Counting from the valence-band top, the study from r²SCAN's energies, in HSE06's gap of 5.1 eV, has (+2/+1) unsettled at 0.80 eV; (+1/0) at 1.27 eV; (0/−1) at 4.58 eV; (−1/−2) at 5.00 eV. That puts (+1/0) 3.82 eV, (0/−1) 0.51 eV and (−1/−2) 0.09 eV below HSE06's conduction-band bottom. That study's energy at a charge of +1 isn't plain r²SCAN's, whose self-interaction tends to spread a carrier. The trapped hole's energy is taken from its orbital, as calculated in the same structure without that carrier.", "These further numbers aren't settled. By DD-RSH-CAM's own states, at +3, +1, −1, −2 and −3, (+3/+1) lies 1.52 eV above the valence-band top, (+1/−1) lies 2.58 eV below the conduction-band bottom, (−1/−2) lies 0.50 eV below the conduction-band bottom and (−2/−3) lies 0.04 eV below the conduction-band bottom.", "The functionals r²SCAN and HSE06 agree that this defect can turn positive (a donor level) or negative (an acceptor level), but not on its charges: in r²SCAN it is stable at a charge of +2, +1, 0, −1 and −2; in HSE06 at +3, +2, 0, −1 and −2. A level counts here however deep it is, and needn't dope the crystal. In r²SCAN a state at a disputed charge isn't counted, so that difference may not be real. Further charges may be stable in r²SCAN. The defect has no settled list of charges in DD-RSH-CAM. Of the levels that can be compared, (−1/−2) differs most: r²SCAN and HSE06 put it 98% and 95% of the way up their gaps, and differ by 3% of the gap. Levels that aren't settled in r²SCAN or DD-RSH-CAM are left out of this comparison, and the functionals may differ more on those. These results aren't independent: each hybrid starts from r²SCAN's structures and spins and tries no other charge, and r²SCAN takes HSE06's band edges.", "Across a series of dopants on Al's site in this crystal, r²SCAN, HSE06 and DD-RSH-CAM agree on the trend of the levels that all three give as values. Among 6 dopants, 19 pairs of those levels have the same charges and lie at least 5% of the gap apart in some functional, and all three put 19 of these pairs in the same order. That leaves out any level that one of them doesn't settle, on which they may agree less. On whether a dopant can turn positive, negative, both or neither anywhere in the gap, they agree for 6 of the 6 whose stable charges all three give."]}, "run_times": {"this_property": ["Our DFT code, r²SCAN DFPT permittivity and Born charges with their ground state (16 atoms, 4×4×4 k-mesh, further k-points of its own for the field's response): 8 s on 16 vCPUs (AMD EPYC).", "Our DFT code, RPA@r²SCAN dielectric matrix at one q-point with its ground state (16 atoms, 4 k-points, 655 empty bands, 150 eV screening cutoff): 11 s on 16 vCPUs (AMD EPYC).", "Our DFT code, DD-RSH-CAM single point (16 atoms, 32 k-points): 24 s on 16 vCPUs (AMD EPYC).", "Our DFT code, r²SCAN single point (16 atoms, 4×4×4 k-mesh): 10 s on 4 vCPUs (AMD EPYC).", "Our DFT code, HSE06 single point (16 atoms, 32 k-points): 18 s on 16 vCPUs (AMD EPYC).", "Our DFT code, r²SCAN single point with band energies (16 atoms, 108 k-points, bands at 4 k-points): 11 s on 4 vCPUs (AMD EPYC).", "Our DFT code, r²SCAN DFPT Γ-point phonons, permittivity and Born charges with their ground state (16 atoms, 4×4×4 k-mesh, further k-points of its own for the field's response): 24 s on 16 vCPUs (AMD EPYC).", "pydefect, finite-size charge corrections, 197 runs: 2 to 6 s each on 4 vCPUs, summing to 9.8 min.", "Its runs, timed or not, include those on the perfect crystal, and the semilocal search for the defect's structures."]}}